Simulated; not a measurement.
{"material": "amorphous SiO₂/largely crystalline HfO₂ with an oxide layer of 75% V and 25% La", "family": "dipole layers between amorphous silica and largely crystalline hafnia", "design": {"dopant": "La", "codopant": "V", "share": 75}, "added_cations_1e14_per_cm2": {"La": 1.81, "V": 5.44}, "method": "Learned potentials made this structure. NEP89 quenched the two films, and PET-MAD relaxed them, and then, with every mass set to 25 u, melted the middle of the stack at 5000 K, held it at 3200 K for 4.5 ps, cooled it to 1400 K in 9 ps and then to 100 K, and relaxed it. r²SCAN at 500 eV (PAW, Γ point, dipole correction) then relaxed it for up to 12 steps, towards 0.12 eV/Å. Atoms tagged 0 stayed where the potentials put them, and those tagged 2 moved as one body. The undoped stacks' and crystalline oxides' values were calculated beforehand in the DFT code, with the same PAW files. A threshold shift is the vacuum step of a blank, which is the same stack with a layer of HfO₂, less this stack's.", "check_against_measurements": "This method missed its check: for six elements, differences between mean shifts were 0.32 V off, where 0.25 was allowed and predicting no change gives 0.44. That supports a large change's direction, and not its size. The other quantities are unchecked. No measured shift was compared for V.", "limits": "There is no silicon channel, gate metal or fixed charge, and the layer was put at the interface by hand. The potentials have no explicit long-range electrostatics. PET-MAD's energies favour large dipoles more than r²SCAN's do, so it probably exaggerates differences between layers. The slab's free faces can set its gap. The melt's height is fixed by an assumed volume for each oxide, which the added thickness mostly repeats.", "note": "This is one small glass. Its step scatters from glass to glass by 0.6 to 1.2 V, depending on the layer, so only the mean of many is a prediction. A state's shares are as the DFT code divides it among the atoms, and another division would give other shares.", "zero_of_the_shifts": "The blank only adds HfO₂ to HfO₂, which should shift nothing, yet its vacuum step lies 0.26 ± 0.05 V from that of the stack with no layer, for an unknown cause. So the zero of these shifts is unsure by about that much, and those from the blank were mostly more negative than the measured ones.", "threshold_shift_of_all_cells_V": {"mean": -0.343, "standard_error": 0.073, "cells": 127, "mean_from_the_stack_with_no_layer": -0.077}, "r2SCAN": {"vacuum_step_hafnia_less_silica_eV": -0.954, "slab_gap_eV": 1.864, "highest_filled_state_shares": {"O": 0.95, "Si": 0.0, "Hf": 0.05, "V": 0.0, "La": 0.0}, "lowest_empty_state_shares": {"O": 0.25, "Si": 0.01, "Hf": 0.02, "V": 0.71, "La": 0.01}, "threshold_shift_V": -0.101, "largest_force_left_eV_per_angstrom": 0.091, "dopants": {"La": {"effective_coordination_number": 5.43, "oxygen_bond_angstrom": 2.432, "share_of_its_oxygens_on_Si": 0.36, "share_of_its_oxygens_on_Hf": 0.09}, "V": {"effective_coordination_number": 3.83, "oxygen_bond_angstrom": 1.717, "share_of_its_oxygens_on_Si": 0.17, "share_of_its_oxygens_on_Hf": 0.54}}, "Si_O_Si_bridges": 45, "oxygens_on_one_Si": 6, "O_O_bonds": 0}, "structure_from_the_learned_potentials": {"cell_angstrom": [10.5, 10.5, 30.0], "elements": "O Si O O O Si Si Si Si O O Si O O Si O O Si O O O Si O O O O O Si Si Si O O O O O Si O Si O Si O O O Si Si O O O Si Si O O Si O Si O O O O O O Si O O Si O O O O O O Si Hf O O Hf O Hf O Hf O O Hf O Hf O O O O O Hf Hf Hf O O Hf O O O Hf O Hf O Hf O O O O Hf Hf Hf Hf O Hf O O O Hf O O O O O Hf O Hf O O O O Hf O O O O Hf O O O O O Hf O O O O O O O O O V La V O O O O O La V V O O O O O O V V", "tags": "00010110100001111010110111100011010001011100000110011110100001100101011122221121112222111111222122112222111122111222211221212211111221112122221111111111111111111111111111", "positions_angstrom": [[9.705, 2.914, 5.398], [5.353, 4.503, 6.809], [2.316, 9.972, 5.923], [6.124, 3.697, 10.7], [0.91, 6.389, 7.739], [9.248, 6.27, 12.019], [5.949, 0.076, 11.763], [0.956, 6.766, 6.14], [1.66, 7.086, 11.765], [6.154, 0.969, 8.005], [7.594, 1.298, 5.836], [10.492, 2.656, 8.549], [0.578, 3.699, 7.453], [7.835, 8.73, 10.19], [4.884, 2.676, 10.988], [1.538, 7.271, 10.149], [1.5, 10.278, 10.654], [9.18, 1.547, 6.175], [5.381, 10.159, 10.269], [6.654, 5.392, 6.43], [1.106, 3.791, 11.792], [0.98, 9.797, 12.106], [1.204, 1.643, 8.927], [1.106, 0.338, 13.324], [10.09, 8.556, 17.24], [5.396, 1.581, 12.058], [9.126, 4.644, 12.131], [7.882, 5.614, 7.435], [3.874, 9.891, 6.46], [2.011, 6.292, 8.925], [8.302, 7.012, 13.052], [6.454, 6.308, 10.089], [5.508, 2.968, 6.292], [2.726, 5.9, 12.008], [10.183, 0.298, 5.825], [0.75, 9.684, 6.388], [4.953, 0.424, 5.757], [7.787, 7.206, 9.709], [9.308, 1.839, 7.773], [2.441, 4.484, 11.235], [9.599, 0.152, 9.83], [3.664, 3.524, 11.57], [0.666, 5.363, 5.316], [6.073, 1.426, 6.439], [3.725, 6.947, 6.622], [9.153, 5.271, 6.591], [5.13, 4.514, 8.43], [2.249, 4.843, 9.641], [10.053, 3.378, 11.537], [10.303, 4.247, 6.132], [4.221, 5.457, 6.165], [9.886, 3.25, 9.927], [0.661, 0.152, 9.323], [9.885, 9.351, 12.012], [6.318, 4.767, 9.525], [3.804, 10.355, 8.024], [9.551, 2.275, 12.56], [2.442, 7.147, 5.686], [4.506, 8.368, 6.385], [0.769, 9.697, 8.022], [0.193, 8.203, 5.923], [8.723, 9.867, 10.944], [3.32, 0.106, 14.584], [7.91, 7.113, 8.086], [4.909, 0.551, 8.974], [0.276, 6.615, 12.468], [7.689, 4.542, 8.656], [4.366, 1.93, 9.641], [3.37, 6.848, 8.218], [1.939, 8.52, 12.447], [9.08, 6.553, 10.435], [1.706, 0.121, 14.822], [0.977, 6.506, 24.245], [0.969, 2.504, 22.677], [0.977, 5.029, 22.861], [4.475, 1.252, 24.257], [8.387, 0.513, 20.043], [2.502, 10.09, 19.376], [2.727, 5.356, 24.677], [9.675, 9.687, 19.109], [2.758, 3.647, 20.994], [9.563, 6.156, 20.803], [6.225, 3.916, 23.151], [6.227, 0.104, 24.684], [0.974, 1.249, 24.257], [7.973, 10.283, 22.863], [4.265, 2.536, 16.228], [10.177, 3.041, 18.213], [5.602, 1.052, 17.982], [5.966, 7.014, 16.097], [6.139, 5.006, 19.19], [4.467, 2.57, 20.579], [7.976, 6.505, 24.248], [4.472, 7.753, 22.67], [0.975, 10.284, 22.856], [9.389, 4.679, 19.311], [2.724, 2.546, 24.631], [7.97, 2.506, 22.671], [1.403, 1.264, 15.889], [4.408, 7.89, 17.071], [6.228, 7.795, 24.625], [7.974, 1.254, 24.255], [4.476, 10.28, 22.868], [2.725, 3.914, 23.155], [9.67, 3.352, 20.859], [7.83, 8.632, 19.01], [4.598, 9.089, 18.889], [4.801, 6.556, 18.56], [6.225, 9.167, 23.153], [9.724, 9.17, 23.141], [6.495, 10.188, 19.286], [1.346, 2.892, 19.715], [8.136, 0.146, 17.67], [4.476, 6.5, 24.252], [2.719, 7.798, 24.622], [9.718, 2.55, 24.633], [7.971, 7.755, 22.662], [1.009, 6.899, 20.607], [2.893, 6.49, 20.736], [9.726, 5.36, 24.675], [4.474, 5.029, 22.862], [8.521, 5.817, 15.786], [9.726, 7.801, 24.612], [4.501, 7.609, 20.5], [4.472, 2.502, 22.672], [2.724, 9.166, 23.147], [6.315, 4.437, 17.084], [3.02, 1.426, 19.815], [7.904, 6.009, 18.92], [6.229, 8.951, 20.996], [7.914, 7.393, 20.576], [9.726, 0.106, 24.673], [6.226, 5.354, 24.676], [9.709, 8.749, 20.897], [2.934, 9.129, 21.019], [7.806, 2.288, 20.639], [2.721, 0.104, 24.676], [6.123, 6.371, 20.767], [7.975, 5.033, 22.86], [0.978, 7.755, 22.659], [6.222, 2.546, 24.626], [9.723, 3.918, 23.156], [5.994, 1.181, 20.594], [8.129, 10.061, 14.964], [9.476, 1.761, 15.899], [0.442, 3.929, 15.697], [6.588, 4.684, 14.436], [7.575, 0.187, 11.716], [4.845, 3.442, 18.787], [6.892, 2.05, 15.848], [2.051, 3.01, 17.817], [4.606, 9.443, 14.575], [9.171, 8.057, 14.857], [6.821, 5.541, 15.825], [1.152, 8.377, 19.1], [2.31, 7.094, 16.896], [2.639, 9.585, 17.351], [0.899, 5.031, 19.517], [6.174, 3.764, 21.038], [8.74, 3.481, 14.361], [0.716, 2.717, 16.759], [1.363, 8.456, 17.044], [5.368, 9.571, 16.078], [1.096, 9.147, 15.302], [3.852, 8.014, 14.881], [0.688, 0.585, 19.302], [7.693, 3.469, 19.061], [5.488, 9.616, 12.994], [5.507, 2.566, 17.176], [8.088, 0.813, 16.123]]}, "structure_after_r2SCAN": {"cell_angstrom": [10.5, 10.5, 30.0], "elements": "O Si O O O Si Si Si Si O O Si O O Si O O Si O O O Si O O O O O Si Si Si O O O O O Si O Si O Si O O O Si Si O O O Si Si O O Si O Si O O O O O O Si O O Si O O O O O O Si Hf O O Hf O Hf O Hf O O Hf O Hf O O O O O Hf Hf Hf O O Hf O O O Hf O Hf O Hf O O O O Hf Hf Hf Hf O Hf O O O Hf O O O O O Hf O Hf O O O O Hf O O O O Hf O O O O O Hf O O O O O O O O O V La V O O O O O La V V O O O O O O V V", "tags": "00010110100001111010110111100011010001011100000110011110100001100101011122221121112222111111222122112222111122111222211221212211111221112122221111111111111111111111111111", "positions_angstrom": [[9.705, 2.914, 5.398], [5.353, 4.503, 6.809], [2.316, 9.972, 5.923], [6.177, 3.615, 10.668], [0.91, 6.389, 7.739], [9.216, 6.112, 11.988], [5.973, 0.011, 11.7], [0.956, 6.766, 6.14], [1.61, 7.036, 11.761], [6.154, 0.969, 8.005], [7.594, 1.298, 5.836], [10.492, 2.656, 8.549], [0.578, 3.699, 7.453], [7.877, 8.659, 10.228], [4.918, 2.633, 11.002], [1.481, 7.23, 10.149], [1.508, 10.281, 10.66], [9.18, 1.547, 6.175], [5.404, 10.112, 10.211], [6.654, 5.392, 6.43], [1.19, 3.694, 11.727], [0.979, 9.756, 12.093], [1.204, 1.643, 8.927], [1.139, 0.202, 13.384], [10.269, 7.89, 17.051], [5.379, 1.492, 12.049], [9.228, 4.491, 12.158], [7.882, 5.614, 7.435], [3.874, 9.891, 6.46], [2.011, 6.292, 8.925], [8.205, 6.824, 12.971], [6.445, 6.271, 10.094], [5.508, 2.968, 6.292], [2.684, 5.868, 12.025], [10.183, 0.298, 5.825], [0.75, 9.684, 6.388], [4.953, 0.424, 5.757], [7.791, 7.15, 9.717], [9.308, 1.839, 7.773], [2.497, 4.463, 11.214], [9.603, 0.129, 9.806], [3.755, 3.561, 11.577], [0.666, 5.363, 5.316], [6.073, 1.426, 6.439], [3.725, 6.947, 6.622], [9.153, 5.271, 6.591], [5.13, 4.514, 8.43], [2.298, 4.845, 9.628], [10.147, 3.289, 11.467], [10.303, 4.247, 6.132], [4.221, 5.457, 6.165], [9.891, 3.311, 9.878], [0.668, 0.148, 9.324], [9.897, 9.307, 11.98], [6.321, 4.732, 9.526], [3.804, 10.355, 8.024], [9.71, 2.06, 12.354], [2.442, 7.147, 5.686], [4.506, 8.368, 6.385], [0.769, 9.697, 8.022], [0.193, 8.203, 5.923], [8.743, 9.841, 10.927], [3.414, -0.286, 14.468], [7.91, 7.113, 8.086], [4.909, 0.551, 8.974], [0.211, 6.589, 12.476], [7.689, 4.542, 8.656], [4.354, 1.908, 9.661], [3.37, 6.848, 8.218], [1.932, 8.468, 12.407], [9.061, 6.408, 10.41], [1.82, -0.274, 14.78], [1.176, 6.0, 23.97], [1.167, 1.998, 22.402], [1.175, 4.523, 22.586], [4.673, 0.746, 23.982], [8.572, 0.03, 19.762], [2.708, 9.6, 19.103], [2.925, 4.849, 24.402], [9.866, 9.21, 18.853], [2.958, 3.158, 20.739], [9.731, 5.659, 20.568], [6.423, 3.409, 22.876], [6.425, -0.402, 24.409], [1.172, 0.743, 23.982], [8.171, 9.776, 22.588], [4.452, 2.058, 15.976], [10.354, 2.536, 17.988], [5.891, 0.6, 17.687], [6.103, 6.595, 15.789], [6.325, 4.54, 18.921], [4.663, 2.074, 20.307], [8.174, 5.999, 23.973], [4.67, 7.247, 22.395], [1.173, 9.778, 22.581], [9.581, 4.219, 19.067], [2.922, 2.04, 24.356], [8.169, 1.999, 22.396], [1.589, 0.723, 16.002], [4.542, 7.415, 16.812], [6.426, 7.289, 24.35], [8.173, 0.748, 23.98], [4.674, 9.774, 22.593], [2.923, 3.408, 22.88], [9.885, 2.842, 20.592], [8.017, 8.147, 18.736], [4.802, 8.621, 18.631], [4.972, 6.088, 18.295], [6.423, 8.661, 22.878], [9.922, 8.664, 22.866], [6.684, 9.693, 19.012], [1.506, 2.382, 19.563], [8.436, -0.383, 17.371], [4.674, 5.994, 23.977], [2.917, 7.292, 24.347], [9.916, 2.043, 24.358], [8.169, 7.249, 22.388], [1.193, 6.404, 20.35], [3.076, 6.017, 20.485], [9.924, 4.854, 24.4], [4.673, 4.523, 22.587], [8.647, 5.343, 15.53], [9.924, 7.294, 24.337], [4.687, 7.124, 20.234], [4.67, 1.995, 22.397], [2.922, 8.66, 22.872], [6.454, 4.012, 16.81], [3.205, 0.935, 19.567], [8.089, 5.539, 18.655], [6.431, 8.456, 20.727], [8.092, 6.91, 20.309], [9.925, -0.4, 24.398], [6.424, 4.848, 24.401], [9.895, 8.251, 20.624], [3.14, 8.652, 20.744], [7.99, 1.803, 20.361], [2.919, -0.403, 24.401], [6.304, 5.879, 20.501], [8.173, 4.526, 22.585], [1.176, 7.248, 22.384], [6.42, 2.04, 24.351], [9.922, 3.411, 22.881], [6.183, 0.692, 20.306], [8.187, 9.704, 14.676], [9.694, 1.257, 15.604], [0.681, 3.454, 15.498], [6.708, 4.248, 14.155], [7.59, 0.196, 11.652], [5.043, 2.96, 18.52], [7.142, 1.718, 15.633], [2.266, 2.644, 17.692], [4.715, 9.073, 14.385], [9.243, 7.703, 14.758], [6.936, 5.108, 15.531], [1.364, 7.892, 18.842], [2.465, 6.539, 16.602], [2.854, 8.997, 17.107], [1.075, 4.567, 19.279], [6.369, 3.268, 20.762], [8.937, 3.078, 14.27], [0.966, 2.294, 16.627], [1.524, 7.887, 16.822], [5.493, 9.129, 15.88], [1.194, 8.736, 15.156], [3.98, 7.622, 14.61], [0.882, 0.09, 19.082], [7.891, 3.001, 18.79], [5.567, 9.43, 12.833], [5.7, 2.126, 16.917], [8.273, 0.398, 15.877]]}, "run_times": ["melt and quench of 2 cells with the learned potential PET-MAD, 64 runs (170 atoms): 3,049 to 9,246 s each on 4 vCPUs (AMD EPYC).", "r²SCAN relaxation, 128 runs (170 atoms): 120 to 1,245 s each on 16 vCPUs (AMD EPYC, Intel Xeon).", "HSE06 single point, 4 runs (170 atoms): 857 to 1,393 s each on 16 vCPUs (AMD EPYC, Intel Xeon)."]}